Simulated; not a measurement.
{"formula": "AlAs", "space_group": "P6_3mc", "property": "refractive index and optical absorption", "method": {"name": "r²SCAN by independent particles, moved to HSE06's gap, without excitons, local fields, phonons or spin–orbit coupling", "program": "dft", "known_error": "In our tests on 54 crystals with direct gaps over 1.2 eV, it missed the refractive index measured below the gap by 3% on average, while Abbe numbers were about a quarter too high, and absorption near the edge was often only half the measured."}, "notes": ["The onsets share the error of HSE06's gap. In our tests on 150 semiconductors to which it gave 1 to 4 eV, HSE06 missed the measured gap by 0.3 eV on average, and was up to about 1 eV too narrow in ionic ones.", "The remaining notes are on the crystal's structure and ground state.", "The gap in r²SCAN is typically 20 to 30% too narrow, by our tests."], "caution": "Some of these results are doubtful; see the notes after them.", "structure": {"cell": {"a": 4.007, "c": 6.586}, "sites": [["Al", "2b", "1/3", "2/3", 0], ["As", "2b", "1/3", "2/3", 0.3744]], "relaxed_in": "r²SCAN", "starting_structure": "a calculated one from the Alexandria database"}, "values": {"refractive_index_at_long_wavelengths": 2.85, "electronic_permittivity": 8.1, "refractive_index_at_589_nm": 3.1, "refractive_index_at_589_nm_by_polarisation": {"across c": 3.08, "along c": 3.14}, "birefringence_at_long_wavelengths": 0.049, "birefringence_at_589_nm": 0.069, "abbe_number": null, "onset_of_direct_absorption_at_1_per_μm_eV": 2.98, "onset_above_band_gap_eV": 0.58, "onset_of_direct_absorption_at_10_per_μm_eV": 3.61, "direct_absorption_at_589_nm_per_μm": 0, "efficiency_of_an_ideal_solar_cell_0.5_μm_thick_by_direct_absorption_percent": 4.0}, "measured": ["Measured on AlAs (F-43m): electronic permittivity 8.16.", "Measured on AlAs (zincblende, F-43m): electronic permittivity 8.16.", "Measured on AlAs (phase not stated): electronic permittivity 8.16 (printed as refractive index squared).", "Measured on AlAs (zincblende, F-43m): refractive index 3.178 (298 K, at band-gap photon energy).", "Measured on AlAs (F-43m): refractive index 3.18 (near band-gap wavelength).", "Measured on AlAs (F-43m): refractive index 2.97 (300 K).", "Measured on AlAs (F-43m): refractive index 2.95 (at 850 nm).", "Measured on AlAs (sphalerite, F-43m): refractive index 3.2 (at 540 nm).", "Measured on AlAs (F-43m): refractive index 2.98 (at 870 nm).", "Measured on AlAs (zincblende, F-43m): refractive index 3.1 (300 K).", "Measured on AlAs (zincblende, F-43m): refractive index 3.2 (298 K)."], "ground_state": {"method": "r²SCAN", "program": "dft", "energy_above_hull_meV_per_atom": 6, "magnetic_order": "none"}, "notes_on_the_results": {"notes": ["Every transition is moved up by 0.24 eV, which makes the least direct gap 2.53 eV, as in HSE06. The band gap in HSE06 is 2.39 eV, and without phonons nothing is absorbed between the two.", "The transition across r²SCAN's least direct gap, at Γ, is forbidden or nearly so: its Kane energy 2|p|²/m is under 0.01 eV. The first transition at that point whose mean Kane energy is 1 eV or more lies 0.35 eV higher.", "Direct absorption that is under 1 per μm, but can still matter in a thick piece, begins at the least direct gap of 2.53 eV.", "Some polarisation reaches 1 per μm at 2.93 eV, and at 3.04 eV all of them do, a spread of 0.11 eV. By axis, it is first reached at 2.93 eV across c and 3.04 eV along c.", "Up to 10 eV, the mean ε₂, smoothed, has a peak of 29 at 4.7 eV.", "The mean index rises by 0.2219 from 656 to 486 nm, for an Abbe number of 9.5, which doesn't count, since the crystal absorbs at or near those wavelengths.", "Sunlight (AM1.5G) offers 7.6 mA/cm² above the band gap of 2.39 eV, of which a film 500 nm thick on a mirror, with no reflection at its front, absorbs 2.1 by direct transitions. With only the radiative loss of a perfect absorber with that gap, a film's efficiency would be 4.0%.", "Spin–orbit coupling, which is left out, narrows the least direct gap by 0.11 eV, and may move the onsets by as much.", "The remaining notes are on the crystal's structure and ground state.", "The crystal lies 6 meV per atom above another structure of this formula, a measured one (COD 1540257) in space group F-43m."]}, "run_times": {"this_property": ["HSE06 single point with band energies (4 atoms, 144 k-points, bands at 1 k-point): 12 s on 16 vCPUs (AMD EPYC).", "r²SCAN single point with independent-particle optics, 2 runs (4 atoms, 245 k-points): 3 s (1 k-point for the optics, 8 empty bands) and 14 s (18 empty bands) on 4 vCPUs (AMD EPYC).", "Together these used 4.3 vCPU-minutes."]}}